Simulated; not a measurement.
{"formula": "InOF", "space_group": "Fddd", "property": "lattice thermal conductivity", "of": {"temperature_K": 300}, "method": {"name": "harmonic phonons by finite displacements in r²SCAN", "program": "Our DFT code for the forces and phonopy 4.13 for the interpolation, with our own scripts for the force constants and sums", "known_error": "In our tests of r²SCAN, 11 of 136 crystals with a measured structure had an imaginary mode, and in 7 crystals whose lowest mode was at 20i to 73i cm⁻¹, VASP's lay within 9 cm⁻¹ of it."}, "notes": ["The remaining notes are on the crystal's structure and ground state.", "The gap of an oxide of Zn, Cd, In or tetravalent Sn in r²SCAN is often half the real one."], "caution": "Some of these results are doubtful; see the notes after them.", "values": {"conductivity_W_per_m_K": null}, "structure": {"origin_choice": 2, "cell": {"a": 7.06, "b": 8.392, "c": 10.224}, "sites": [["In", "16f", 0.125, 0.4246, 0.125], ["O", "16g", 0.125, 0.125, 0.4884], ["F", "16c", 0, 0, 0]], "relaxed_in": "r²SCAN", "starting_structure": "a measured one from the Crystallography Open Database"}, "ground_state": {"method": "r²SCAN", "program": "our DFT code", "energy_above_hull_meV_per_atom": 0, "magnetic_order": "none"}, "notes_on_the_results": {"notes": ["No conductivity was calculated, since the Boltzmann equation needs every phonon to be real.", "There are imaginary modes at 1 of the 5 wavevectors that were calculated. The lowest calculated mode is 25i cm⁻¹ at Γ. It has 78% of its kinetic energy on F and 20% on In. F moves furthest. So the crystal would probably distort at 0 K, unless zero-point motion prevents it. Heat can make such a structure stable, which harmonic phonons can't show."]}, "run_times": {"this_property": ["Our DFT code, r²SCAN single point (12 atoms, 6×6×6 k-mesh): 15 s on 4 vCPUs (AMD EPYC).", "Our DFT code, r²SCAN single point, 50 runs: from 8 s (12 atoms, 6×6×6 k-mesh) to 25 s (24 atoms, 108 k-points) on 16 vCPUs (AMD EPYC), summing to 14 min.", "Our DFT code, r²SCAN DFPT permittivity and Born charges with their ground state (12 atoms, 96 k-points, further k-points of its own for the field's response): 93 s on 4 vCPUs (Intel Xeon Platinum 8375C).", "phonopy, phonon spectrum and thermal properties from given force constants (12 atoms): 11 s on 4 vCPUs (Intel Xeon).", "phonopy, phonon density of states from given force constants (12 atoms): 4 s on 4 vCPUs (Intel Xeon).", "Together these used 3.9 vCPU-hours."]}}